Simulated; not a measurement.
{"formula": "CsFe(HPO4)F2", "space_group": "C222_1", "property": "effective masses", "method": {"name": "r²SCAN+U without spin–orbit coupling or phonons, as the bare bands' conductivity masses, averaged over each edge's carriers at 300 K", "program": "The DFT code and BoltzTraP2 26.3.1"}, "notes": ["A carrier's mass is the harmonic mean over directions.", "The distance to the next band is the least at one k-point, among the states within 0.1 eV of the edge.", "The moments are held in their order, which a real crystal may have lost at 300 K. Another order, even of nearly the same energy, can halve or double a heavy mass.", "Values are capped at 50 mₑ. A heavier mass is only rough, and the interpolation's noise can make it far too light.", "These masses can depend strongly on the U, and with the same U two codes differed by a quarter in one of our tests. Real carriers in such a crystal may hop as small polarons, which are left out.", "The remaining notes are on the crystal's structure and ground state.", "In our tests on oxides, the gap in r²SCAN with a U missed measured ones by 0.5 eV on average, and was about as often too wide as too narrow.", "r²SCAN+U can choose the wrong magnetic order, or give one to a crystal that really has none."], "caution": "Some of these results are doubtful; see the notes after them.", "values": {"electron_mass_mₑ": "over 50", "electron_masses_by_direction_mₑ": {"along a": "over 50", "along c": "over 50", "along b": "over 50"}, "electron_density_of_states_mass_mₑ": 40, "effective_density_of_conduction_states_at_300_K_per_cm3": 6.3e+21, "distance_to_the_next_conduction_band_of_its_spin_eV": 0.0, "hole_mass_mₑ": 23, "hole_masses_by_direction_mₑ": {"along c": 11, "along a": 31, "along b": "over 50"}, "hole_density_of_states_mass_mₑ": 18, "effective_density_of_valence_states_at_300_K_per_cm3": 1.8e+21, "distance_to_the_next_valence_band_of_its_spin_eV": 0.0}, "structure": {"cell": {"a": 9.799, "b": 11.77, "c": 9.921}, "sites": [["Cs", "4a", 0.2307, 0, 0], ["Cs", "4b", 0, 0.2643, 0.25], ["Fe", "8c", 0.127, 0.3645, 0.8837], ["H", "8c", 0.1236, 0.0286, 0.6296], ["P", "8c", 0.1388, 0.2107, 0.6106], ["O", "8c", 0.044, 0.2976, 0.5456], ["O", "8c", 0.0662, 0.0923, 0.5948], ["O", "8c", 0.1646, 0.2353, 0.7597], ["O", "8c", 0.2255, 0.291, 0.0342], ["F", "4a", 0.5939, 0, 0], ["F", "4b", 0, 0.5592, 0.25], ["F", "8c", 0.2171, 0.0603, 0.3047]], "relaxed_in": "r²SCAN+U (U = 2.5 eV on Fe)", "starting_structure": "a calculated one from the Materials Cloud three-dimensional crystals database, as copied in the data set Massive Atomic Diversity"}, "ground_state": {"method": "r²SCAN+U", "program": "dft", "energy_above_hull_meV_per_atom": 0, "magnetic_order": "antiferromagnetic"}, "notes_on_the_results": {"notes": ["Electrons: 1300 mₑ along a, 9400 along c and 28000 along b, with a harmonic mean of 3400. Their density-of-states mass, with all bands and valleys, is 40.0 mₑ. Two bands of one spin meet at the edge.", "Holes: 11.0 mₑ along c, 31.1 along a and 120 along b, with a harmonic mean of 22.8. Their density-of-states mass, with all bands and valleys, is 17.5 mₑ. At the edge's own wavevector, the next band of its spin lies 0.01 eV lower. Among the states within 0.1 eV of the edge, that vertical distance falls to zero.", "The magnetic cell is twice as large as the crystal's primitive cell. That folds the bands, so the next band can be the same one, brought from another wavevector."], "on_the_method": {"known_error": "We have no test on magnets or on bands as narrow as its electrons' and holes', whose masses depend strongly on the functional and the U, and whose real carriers often hop as small polarons."}}, "run_times": {"this_property": ["r²SCAN+U single point with band energies, 7 runs (80 atoms, 36 k-points, spin-polarised): from 1.7 min (bands at 2 k-points) to 20 min (bands at 160 k-points) on 16 vCPUs, summing to 67 min.", "BoltzTraP2, band interpolation and Boltzmann transport (80 atoms, 52 bands, 77 irreducible k-points): 6 s on 4 vCPUs (Intel Xeon).", "Together these used 18 vCPU-hours."]}}